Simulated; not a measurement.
{"formula": "La2SF4", "space_group": "R-3m", "property": "orbital make-up of the electronic states", "method": {"name": "r²SCAN, with Löwdin's projections of the states", "program": "our DFT code", "known_error": "In our tests on 61 crystals, our DFT code and VASP agreed within 0.05 eV on a centre and 1 point on a share nine times in ten, but another choice of orbitals often changes a share by 10 to 60% of itself, and typically moves a centre by 0.1 eV, or by 0.3 for an early metal's d and 0.7 for a metal's p."}, "notes": ["Our DFT code projects the states on free atoms' orbitals, made orthogonal by Löwdin's method, and our own script averages over energy, so counts and shares are approximate.", "A shell's centre is the mean energy of the middle 80% of its filled states, over all its element's atoms, and its marks are the means around their 10% and 90% points. Its count includes its share of the bonds, so a formally empty shell has one too.", "What a shell has below the lowest energy that is counted, as in the 2s bands of N, O and F, is left out, so its count can be short.", "Energies are from the valence-band top, and states are counted down to −12 eV. A shell may have gaps between its marks, so its centre is a mean and needn't be a level. Weight in a distant band can pull a mark far out, and the centre too.", "The shares of the highest filled and the lowest empty state are means over any states that are degenerate with them. Those within 0.3 eV can differ, since a flatter band nearby can outweigh that state.", "The rest of the states lies in shells that aren't named, such as most elements' outer s, or in no orbital, as between the atoms. Most metals' empty p shells aren't projected on, so their neighbours' counts and shares take in part of that weight.", "The d shell of La is wide enough to take in part of the neighbours' states, so its weight in the filled states can be too high.", "The f shell of La is empty in the free atom, so its count is mixed in from other states, and its weight in the filled states depends much on the projection.", "r²SCAN puts the empty f levels of La too low, so their share of the lowest empty states can be too high.", "The remaining notes are on the crystal's structure and ground state.", "The gap of a halide in r²SCAN is typically 25 to 35% too narrow, by our tests."], "structure": {"cell": {"a": 4.16, "c": 22.676}, "sites": [["La", "6c", 0, 0, 0.2455], ["S", "3a", 0, 0, 0], ["F", "6c", 0, 0, 0.1386], ["F", "6c", 0, 0, 0.429]], "relaxed_in": "r²SCAN", "starting_structure": "a calculated one, made by putting other elements into a structure from the Materials Project or the Crystallography Open Database and relaxing it with the learned potential PET-OMat"}, "values": {"filled_shells": {"La 5d": {"electrons_per_atom": 1.1, "centre_eV": -3.81, "lower_mark_eV": -7.4, "upper_mark_eV": -0.5}, "La 4f": {"electrons_per_atom": 0.2, "centre_eV": -3.16, "lower_mark_eV": -5.3, "upper_mark_eV": -0.4}, "S 3p": {"electrons_per_atom": 4.8, "centre_eV": -0.66, "lower_mark_eV": -1.2, "upper_mark_eV": -0.3}, "F 2p": {"electrons_per_atom": 5.5, "centre_eV": -4.3, "lower_mark_eV": -5.4, "upper_mark_eV": -3.3}}, "shares_within_0.3_eV_of_the_valence_band_top_percent": {"S 3p": 81, "La 5d": 9, "F 2p": 5, "La 4f": 3, "the rest": 2}, "shares_within_0.3_eV_of_the_conduction_band_bottom_percent": {"La 4f": 85, "La 5d": 11, "F 2p": 1, "the rest": 2}, "shares_of_the_highest_filled_state_percent": {"S 3p": 83, "La 5d": 7, "F 2p": 5, "La 4f": 3, "the rest": 1}, "shares_of_the_lowest_empty_state_percent": {"La 4f": 55, "La 5d": 36, "the rest": 9}}, "ground_state": {"method": "r²SCAN", "program": "our DFT code", "energy_above_hull_meV_per_atom": 0, "magnetic_order": "none"}, "run_times": {"this_property": ["Our DFT code, r²SCAN single point with density of states (7 atoms, 7×7×7 k-mesh, 16×16×16 k-mesh for the density of states): 10 s on 16 vCPUs (AMD EPYC)."]}}